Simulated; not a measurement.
{"formula": "RbBr", "space_group": "Fm-3m", "property": "sound speeds, the Debye temperature, and rough estimates of the thermal conductivity", "method": {"name": "Christoffel's equation for sound, starting from the crystal as relaxed in revPBE+D3", "program": "dft", "run_in": "revPBE+D3", "by_quantity": ["Debye temperature, longitudinal speed of sound, transverse speed of sound: revPBE+D3, from the elastic constants"], "in_general": "The elastic constants, from strained cells in the ground state's own method, give the speeds and the Debye temperature. Cahill's model gives the conductivity of a glass, and Slack's formula a rough one for the crystal, with no scattering calculated and the anharmonicity guessed from Poisson's ratio. In our test on 51 measured crystals, with r²SCAN's elastic constants, Slack's was typically off by a factor of 2.6, either way. The ground state's own program gives the stresses. Our own scripts fit the elastic constants to them, and apply the published formulas."}, "values": {"longitudinal_sound_speed_of_a_polycrystal_in_km/s": 2.48, "shear_sound_speed_of_a_polycrystal_in_km/s": 1.36, "Debye_mean_of_the_sound_speeds_in_km/s": 1.42, "highest_sound_speed_in_any_direction_in_km/s": 3.09, "lowest_sound_speed_in_any_direction_in_km/s": 0.98, "acoustic_impedance_of_a_polycrystal_in_MRayl": 8.1, "Debye_temperature_from_the_elastic_constants_in_K": 122, "least_lattice_thermal_conductivity_at_300_K_by_Cahill's_model_in_W/(m_K)": 0.24, "lattice_thermal_conductivity_at_300_K_by_Slack's_formula_in_W/(m_K)": 1.2}, "structure": {"cell": {"a": 6.957}, "sites": [["Rb", "4a", 0, 0, 0], ["Br", "4b", 0.5, 0.5, 0.5]], "relaxed_in": "revPBE+D3", "starting_structure": "a measured one from the Crystallography Open Database"}, "notes_on_the_results": {"notes": ["Sound, from the elastic constants by the DFT code's revPBE+D3: in a polycrystal 2.48 km/s lengthwise and 1.36 in shear, from a bulk modulus of 12.0 GPa, a shear modulus of 6.1 GPa and a density of 3.26 g/cm³. Its acoustic impedance is 8.1 MRayl.", "The three waves' speeds in km/s are 3.09, 0.98 and 0.98 along a. Over all directions they range from 0.98 to 3.09.", "Debye temperature: 122 K, from a mean speed of 1.42 km/s, which is over the single crystal's directions and weights the slowest waves most.", "Cahill's model gives 0.24 W/(m K) at 300 K for the conductivity that its lattice would have as a glass, which is roughly the least that it could have.", "Slack's formula gives 1.2 W/(m K) at 300 K, for 2 atoms in the primitive cell and a Grüneisen parameter of 1.67, which is only guessed from Poisson's ratio, 0.28. No scattering of phonons was calculated."]}, "run_times": {"this_calculation": ["revPBE+D3 relaxation in a fixed cell for the elastic constants, 2 runs (2 atoms, 6×6×6 k-mesh, 1 step): 1 s each on 4 vCPUs (Intel Xeon)."]}}